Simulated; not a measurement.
{"formula": "(NH4)2NaRh(NO2)6", "space_group": "Fm-3", "property": "electric field gradients and quadrupole couplings", "method": {"name": "r²SCAN", "program": "dft", "known_error": "In our tests on 74 crystals, 83 quadrupole couplings of various elements lay typically 10% from the measured ones, and within 25% four times in five, though small ones can be far off."}, "notes": ["The gradients are for atoms at rest. Vzz is the tensor's principal value of largest size. A coupling is the size of eQVzz/h, for the isotope's tabulated quadrupole moment Q (Stone, IAEA, INDC(NDS)-0833, 2021). A site's number counts its element's sites in the structure's order.", "Our tests had no ²H, and no ¹⁴N in a molecule. Where water or a CH₃, NH₃ or NH₄ group turns, a measured coupling is an average, and can be far smaller.", "The remaining notes are on the crystal's structure and ground state.", "In our tests on compounds of Rh, Ir, Pd, Pt or Au with oxygen or a halogen, the gap in r²SCAN was typically 30 to 50% narrower than HSE06's, which may itself be too wide."], "structure": {"cell": {"a": 10.509}, "sites": [["Na", "4a", 0, 0, 0], ["Rh", "4b", 0.5, 0.5, 0.5], ["N", "8c", 0.25, 0.25, 0.25], ["N", "24e", 0.3039, 0, 0], ["H", "32f", 0.306, 0.306, 0.306], ["O", "48h", 0, 0.1018, 0.2451]], "relaxed_in": "r²SCAN", "starting_structure": "a calculated one from the Materials Project"}, "values": {"sites": {"Na": {"Vzz_1e21_V_per_m2": 0.0}, "Rh": {"Vzz_1e21_V_per_m2": 0.0}, "N1": {"Vzz_1e21_V_per_m2": 0.0}, "N2": {"Vzz_1e21_V_per_m2": -7.35, "asymmetry": 0.28, "Vzz_axis": "along ⟨100⟩", "isotope": "14N", "quadrupole_coupling_size_MHz": 3.63, "highest_NQR_line_MHz": 2.98}, "H": {"Vzz_1e21_V_per_m2": 3.28, "asymmetry": 0.0, "isotope": "2H", "quadrupole_coupling_size_MHz": 0.226, "highest_NQR_line_MHz": 0.17}, "O": {"Vzz_1e21_V_per_m2": -20.6, "asymmetry": 0.62, "isotope": "17O", "quadrupole_coupling_size_MHz": 12.7, "highest_NQR_line_MHz": 3.59}}}, "ground_state": {"method": "r²SCAN", "program": "dft", "energy_above_hull_meV_per_atom": 185, "magnetic_order": "none"}, "notes_on_the_results": {"notes": ["By Löwdin's projections, N2's p orbital along the axis of Vzz holds 1.30 electrons, and the two across it 1.00 each on average. These counts move charge from anions to cations, so they compare only between sites with like neighbours, and to about 0.03 electron. In our tests such counts followed large changes of a gradient, but not always those of about 10%."]}, "run_times": {"this_property": ["r²SCAN single point with electric field gradients (30 atoms, 5×5×5 k-mesh): 12 s on 4 vCPUs (AMD EPYC).", "r²SCAN single point (30 atoms, 5×5×5 k-mesh): 10 s on 4 vCPUs (AMD EPYC).", "Together these used 88 vCPU-seconds."]}}